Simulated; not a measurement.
{"formula": "Ag2CoCl4", "space_group": "I-42m", "property": "magnetic ground state among collinear orders", "method": {"name": "r²SCAN+U+rVV10 (U = 2.3 eV on Co)", "program": "dft", "known_error": "On oxides and halides with a U in our tests, it told rightly whether a magnet has a net moment or is an antiferromagnet in 158 of 184, missed measured ordered moments by 0.3 μB on average, and gave an order to 10 of 11 that really have none. Its competing phases and elements may have used any of our builds. Put on one zero, their energies agreed within 0.13 meV per atom in nine of ten, but about one magnetic run in fifty ended in another state."}, "notes": ["The moments are spins alone, and a site's is that within a sphere whose radius is about 0.4 of its atom's shortest bond.", "In our tests on five chlorides and bromides, the gap in r²SCAN with a U was up to 1.5 eV too narrow."], "caution": "Some of these results are doubtful; see the notes after them.", "structure": {"cell": {"a": 6.568, "c": 7.856}, "sites": [["Ag", "4d", 0, 0.5, 0.25], ["Co", "2a", 0, 0, 0], ["Cl", "8i", 0.23, 0.23, 0.1061]], "relaxed_in": "r²SCAN+U+rVV10 (U = 2.3 eV on Co)", "starting_structure": "a calculated one, made by putting other elements into a structure from the Materials Project or the Crystallography Open Database and relaxing it with the learned potential PET-OMat"}, "values": {"magnetic_order": "ferromagnetic", "kind_of_order_is_decided_in_this_method": false, "net_moment_μB_per_formula_unit": 3.0, "magnetisation_T": 0.21, "site_moments_μB": {"Co": 2.6, "Cl": 0.05}, "list_of_orders": [{"order": "parallel spins", "energy_meV_per_magnetic_atom": 0}, {"order": "spins opposed in half of the Co–Co pairs at 6.08 Å and all at 6.57 Å", "energy_meV_per_magnetic_atom": 0.2}, {"order": "spins opposed in half of the Co–Co pairs at 6.08 Å and half at 6.57 Å", "energy_meV_per_magnetic_atom": 0.3}, {"order": "spins opposed in all of the Co–Co pairs at 6.08 Å and none at 6.57 Å", "energy_meV_per_magnetic_atom": 1.0}]}, "ground_state": {"method": "r²SCAN+U+rVV10", "program": "dft", "energy_above_hull_meV_per_atom": 75}, "notes_on_the_results": {"notes": ["By their coarse meshes of k-points, the list's energies can be several meV off.", "The crystal's relaxation moved far from the starting structure.", "The magnetic order is undecided, since the lowest states are too close to rank with confidence. One of them has opposed spins and no net moment, and the values are for another.", "This is the lowest state found from eight collinear starts. The list's distances and energies, per Co, are from rougher runs with fewer k-points, on the structure relaxed from parallel spins. With the full k-points, and relaxed only where that promised a gain, the best other state lies 0.2 meV per Co higher. The gap depends on the order: in r²SCAN+U+rVV10 and on the same k-points, another state, with opposed spins and no net moment, has a gap that is 0.06 eV wider. The list leaves out the state without moments, which lies at +3108.", "The electrons with a U may settle in several states, and this is the lowest that a search found in this cell."]}}